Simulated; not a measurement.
{"formula": "CeU2O6", "space_group": "P-3m1", "property": "magnetic ground state among collinear orders", "method": {"name": "r²SCAN+U (U = 1 eV on Ce and 1 eV on uranium)", "program": "dft", "known_error": "On oxides and halides of Ce and uranium we have tested it on only two measured magnets, which are too few to give its error."}, "notes": ["The moments are spins alone, and a site's is that within a sphere whose radius is about 0.4 of its atom's shortest bond.", "A label such as O1 counts that element's sites, in the structure's order.", "The values with spin–orbit coupling rest on a further run, with no atom moved and the spins started along c. All the others leave it out. A small change in an actinide's spin doesn't show that the coupling matters little.", "The polarisation is averaged over about 0.1 eV.", "The moments on uranium are the spins alone, without the orbital moment, which opposes the spin and is usually as large or larger. The real moments on uranium, and their order, may be quite different, or they may vanish."], "caution": "Some of these results are doubtful; see the notes after them.", "structure": {"cell": {"a": 3.887, "c": 9.373}, "sites": [["Ce", "1a", 0, 0, 0], ["U", "2d", "1/3", "2/3", 0.3336], ["O", "2c", 0, 0, 0.2623], ["O", "2d", "1/3", "2/3", 0.0951], ["O", "2d", "1/3", "2/3", 0.5803]], "relaxed_in": "r²SCAN+U (U = 1 eV on Ce and 1 eV on uranium)", "starting_structure": "a calculated one from the Alexandria database"}, "values": {"magnetic_order": "ferromagnetic", "kind_of_order_is_decided_in_this_method": true, "net_moment_μB_per_formula_unit": 4.0, "magnetisation_T": 0.38, "site_moments_μB": {"Ce": 0.59, "U": 1.47, "O1": -0.03, "O2": -0.04, "O3": -0.04}, "spin_polarisation_at_fermi_level_percent": 100, "whole_band_gap_of_the_insulating_spin_eV": 4.04, "with_spin_orbit": {"sizes_of_spin_moments_μB": {"Ce": 0.6, "U": 1.37}, "net_spin_moment_μB_per_formula_unit": 3.79}, "without_it_on_the_same_k_points": {"sizes_of_spin_moments_μB": {"Ce": 0.59, "U": 1.47}, "net_spin_moment_μB_per_formula_unit": 4.0}, "list_of_orders": [{"order": "parallel spins", "energy_meV_per_magnetic_atom": 0}, {"order": "spins opposed in all of the U–U pairs at 3.84 Å, none at 3.89 Å and none of the Ce–U pairs at 3.84 Å", "energy_meV_per_magnetic_atom": 5.3}, {"order": "spins opposed in all of the U–U pairs at 3.84 Å, none at 3.89 Å and half of the Ce–U pairs at 3.84 Å", "energy_meV_per_magnetic_atom": 11.2}, {"order": "Ce opposed to U (spins opposed in none of the U–U pairs at 3.84 Å, none at 3.89 Å and all of the Ce–U pairs at 3.84 Å)", "energy_meV_per_magnetic_atom": 12.8}]}, "ground_state": {"method": "r²SCAN+U", "program": "dft", "energy_above_hull_meV_per_atom": 11}, "notes_on_the_results": {"notes": ["By their coarse meshes of k-points, the list's energies can be several meV off.", "This is the lowest state found from 15 collinear starts. The list's distances and energies, per Ce or U atom, are from rougher runs with fewer k-points, on the structure relaxed from parallel spins. With the two compared states relaxed and with the full k-points, the best other state lies 5.2 meV per Ce or U atom higher. The list leaves out further states, from +12.5 up.", "An order of the f orbitals strains the crystal by up to 0.4% and shifts atoms by up to 0.02 Å, which is averaged out in the structure that is given. Before that averaging, U has 8 O at 2.24 to 2.39 Å.", "The electrons with a U may settle in several states, and this is the lowest that a search found in this cell. The orbitals with a U have less symmetry than the starting structure, and the atoms were free to follow. The moment on Ce is the spin alone, without the orbital moment, which opposes the spin and is usually larger.", "It is a half-metal, with its gap in the minority spin.", "The crystal comes out as a metal with its U, which suits insulators: a U favours moments, and an order of charges or orbitals that would open a gap can be missed."]}}